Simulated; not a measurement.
{"formula": "PbZrO3", "space_group": "Pba2", "property": "effective masses", "method": {"name": "r²SCAN without spin–orbit coupling or phonons, as the bare bands' conductivity masses, averaged over each edge's carriers at 300 K", "program": "The DFT code and BoltzTraP2 26.3.1", "known_error": "Without spin–orbit coupling, masses in compounds of Tl, Pb, Bi, Po or At can be far off, and in our tests on two lead chalcogenides were about four times the measured ones or more."}, "notes": ["A carrier's mass is the harmonic mean over directions.", "The distance to the next band is the least at one k-point, among the states within 0.1 eV of the edge.", "Spin–orbit coupling on its heavy atoms can change the masses markedly.", "Coordinates of k are in the reciprocal axes of the conventional cell.", "The remaining notes are on the crystal's structure and ground state.", "The gap in r²SCAN is typically 20 to 30% too narrow, by our tests.", "With spin–orbit coupling a gap in r²SCAN is usually too narrow, so it needn't be nearer the real one than the gap without."], "values": {"electron_mass_mₑ": 0.38, "electron_masses_by_direction_mₑ": {"along b": 0.36, "along a": 0.37, "along c": 0.43}, "electron_density_of_states_mass_mₑ": 0.68, "effective_density_of_conduction_states_at_300_K_per_cm3": 1.4e+19, "conduction_bottom_at": "zone-boundary point k = (0.5, 0, 0)", "distance_to_the_next_conduction_band_eV": 0.0, "hole_mass_mₑ": 0.84, "hole_masses_by_direction_mₑ": {"along b": 0.71, "along a": 0.85, "along c": 1.0}, "hole_density_of_states_mass_mₑ": 1.7, "effective_density_of_valence_states_at_300_K_per_cm3": 5.5e+19, "valence_top_at": "zone-boundary point k = (0.5, 0, 0)", "distance_to_the_next_valence_band_eV": 0.0}, "structure": {"cell": {"a": 5.948, "b": 11.8, "c": 4.185}, "sites": [["Pb", "4c", 0.1912, 0.1344, 0], ["Zr", "4c", 0.2386, 0.3781, 0.4515], ["O", "2a", 0, 0, 0.3893], ["O", "2b", 0, 0.5, 0.4171], ["O", "4c", 0.0307, 0.2394, 0.4129], ["O", "4c", 0.2162, 0.8655, 0.9325]], "relaxed_in": "r²SCAN", "starting_structure": "a calculated one from the Materials Project"}, "ground_state": {"method": "r²SCAN", "program": "dft", "energy_above_hull_meV_per_atom": 37, "magnetic_order": "none"}, "notes_on_the_results": {"notes": ["Two bands meet at the conduction bottom.", "Two bands meet at the valence top.", "The remaining notes are on the crystal's structure and ground state.", "The crystal's relaxation began in space group Pba2 with 40 atoms in the primitive cell, and ended within 0.03 Å of a smaller cell in that group."]}, "run_times": {"this_property": ["r²SCAN single point with band energies, 6 runs (20 atoms, 32 k-points): from 13 s (bands at 42 k-points) to 58 s (bands at 320 k-points) on 16 vCPUs (AMD EPYC), summing to 4.1 min.", "BoltzTraP2, band interpolation and Boltzmann transport (20 atoms, 6 bands, 677 irreducible k-points): 17 s on 4 vCPUs (AMD EPYC).", "Together these used 67 vCPU-minutes."]}}